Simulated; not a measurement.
{"formula": "BaCaMgSbP", "space_group": "Cmc2_1", "property": "self-trapping of a carrier as a small polaron", "of": {"carrier": "hole"}, "method": {"name": "r²SCAN+rVV10 supercell at one k-point, searched from several distortions in PBEsol, with the carrier's self-interaction avoided by taking its energy from an orbital of the distorted, neutral cell and its forces from a run with a twentieth of it", "program": "VASP 6.6.1, with our DFT code for the permittivities", "known_error": "In 34 cases in oxides and halides, of which only three were free holes, it agreed with measurement on whether a carrier traps itself."}, "notes": ["A starting distortion around a single atom was calculated for Sb and P, and for no other element.", "Only a few of the crystal's bonds and sites were distorted, so a trap elsewhere isn't ruled out.", "The values leave out spin–orbit coupling.", "The remaining notes are on the crystal's structure and ground state.", "Without spin–orbit coupling, a narrow gap in r²SCAN+rVV10 of a compound of Sb, Te, Hg or Tl can be too wide as well as too narrow."], "values": {"trapping_energy_eV": 0.0}, "structure": {"cell": {"a": 4.514, "b": 17.364, "c": 7.668}, "sites": [["Ba", "4a", 0, 0.2166, 0], ["Ca", "4a", 0, 0.0333, 0.3654], ["Mg", "4a", 0, 0.4073, 0.1951], ["Sb", "4a", 0, 0.4344, 0.5741], ["P", "4a", 0, 0.1574, 0.6087]], "relaxed_in": "r²SCAN+rVV10", "starting_structure": "a calculated one from the Open Quantum Materials Database"}, "ground_state": {"method": "r²SCAN+rVV10", "program": "our DFT code", "energy_above_hull_meV_per_atom": 21, "magnetic_order": "none"}, "notes_on_the_results": {"notes": ["The supercell has 50 atoms, and its images lie 11.8 Å apart. In that cell, at one mean-value k-point, away from Γ, VASP relaxed two starting distortions with PBEsol, in which none bound the hole, and then the likeliest of them with r²SCAN+rVV10. In r²SCAN+rVV10, at that k-point, the undistorted cell's highest filled orbital is 57% on Sb, 27% on P and 8% on Ba, counting only what lies within spheres about the atoms.", "No self-trapped hole was found. From the likeliest starting structure it spread too far to count as localised in both functionals, even when the forces that it exerts on the atoms were artificially increased. So the trapping energy is given as 0. A large polaron, wider than the cell, isn't ruled out."]}, "run_times": {"this_property": ["Our DFT code, r²SCAN single point, 2 runs (10 atoms): 9 s (36 k-points) and 18 s (160 k-points) on 4 vCPUs (AMD EPYC).", "Our DFT code, r²SCAN single point with band energies, 2 runs (10 atoms, 36 k-points): 15 s (bands at 17 k-points) and 26 s (bands at 62 k-points) on 4 vCPUs (AMD EPYC).", "Our DFT code, r²SCAN DFPT Γ-point phonons, permittivity and Born charges with their ground state (10 atoms, 80 k-points, 270-point k-mesh for the density and further k-points of its own for the field's response): 2.5 min on 16 vCPUs (Intel Xeon).", "pydefect, finite-size charge corrections: 2 s on 4 vCPUs (AMD EPYC)."]}}